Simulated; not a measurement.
{"formula": "CsGeB3O7", "space_group": "Pna2_1", "property": "relaxed structure and ground state", "method": {"name": "revPBE", "program": "dft", "in_general": "The crystal is relaxed with density functional theory in a plane-wave PAW code, using revPBE, a GGA functional, with spin. DFT starts from a learned potential's guess (PET-MAD or PET-OMat) where that lies near the starting structure, and from the starting structure too where the guess goes far. A few collinear magnetic orders are tried wherever a moment survives, and the relaxation keeps the starting symmetry unless such an order lowers it. All this is at 0 K, for perfectly ordered crystals, without zero-point energy, spin–orbit coupling, a Hubbard U or long-range dispersion forces."}, "values": {"volume_Å3_per_atom": 15.64, "density_g_per_cm3": 3.1, "formation_energy_eV_per_atom": -2.116, "band_gap_eV": 4.51, "least_direct_gap_eV": 4.51, "magnetic_order": "none"}, "structure": {"cell": {"a": 9.817, "b": 10.711, "c": 7.141}, "sites": [["Cs", "4a", 0.0017, 0.1857, 0], ["Ge", "4a", 0.2191, 0.3837, 0.4868], ["B", "4a", 0.0613, 0.7039, 0.9569], ["B", "4a", 0.1653, 0.5556, 0.1889], ["B", "4a", 0.1789, 0.5048, 0.8588], ["O", "4a", 0.0974, 0.6633, 0.1493], ["O", "4a", 0.1094, 0.6101, 0.8137], ["O", "4a", 0.1205, 0.8285, 0.9147], ["O", "4a", 0.0881, 0.2767, 0.4377], ["O", "4a", 0.1977, 0.5332, 0.3751], ["O", "4a", 0.2054, 0.4725, 0.0479], ["O", "4a", 0.2321, 0.4192, 0.733]], "relaxed_in": "revPBE", "starting_structure": "a measured one from the Crystallography Open Database", "before_relaxation": {"space_group": "Pna2_1", "cell": {"a": 9.542, "b": 9.823, "c": 7.009}, "sites": [["Cs", "4a", 0.0035, 0.173, 0], ["Ge", "4a", 0.2301, 0.3904, 0.4883], ["B", "4a", 0.0394, 0.7178, 0.9548], ["B", "4a", 0.1524, 0.5646, 0.1914], ["B", "4a", 0.1749, 0.5109, 0.8611], ["O", "4a", 0.0742, 0.6744, 0.1482], ["O", "4a", 0.0919, 0.6163, 0.8131], ["O", "4a", 0.1014, 0.8522, 0.9145], ["O", "4a", 0.1125, 0.2635, 0.432], ["O", "4a", 0.1875, 0.5469, 0.3796], ["O", "4a", 0.2008, 0.4781, 0.0514], ["O", "4a", 0.2386, 0.4247, 0.7342]]}}, "measured": ["Measured at an unlisted temperature: a = 9.542 Å, b = 9.823 Å and c = 7.009 Å (Kong et al., Inorganic Chemistry, 2008; COD 4306484). The relaxed volume is 14.3% larger. In the measured cell, the relaxed fractional coordinates put every atom within 0.30 Å of its measured place."], "notes_on_the_results": {"notes": ["Relaxed CsGeB₃O₇: space group Pna2_1, 48 atoms in the primitive cell, 15.64 Å³ per atom, 3.10 g/cm³", "Neighbours: Cs has 10 O at 3.14 to 3.87 Å [1 more O at 4.05 Å]. Ge has 4 O (2 at 1.76 and 2 at 1.80 Å) [GeO₄ tetrahedron, angles 105 to 114°]. B1 has 4 O (1 at 1.48, 2 at 1.49 and 1 at 1.51 Å). B2 and B3 have 3 O at 1.36 to 1.42 Å. O1 and O2 have 2 B at 1.36 to 1.51 Å (123 to 124° apart) and 1 Cs at 3.14 to 3.31 Å. O3 and O4 have 1 B at 1.49 Å, 1 Ge at 1.76 Å (B–O–Ge 126 to 128°) and 1 Cs at 3.20 to 3.38 Å. O5 has 1 B at 1.39 Å, 1 Ge at 1.80 Å (B–O–Ge 127°) and 2 Cs at 3.49 and 3.70 Å. O6 has 2 B at 1.40 and 1.42 Å (119° apart) and 2 Cs at 3.38 and 3.68 Å. O7 has 1 B at 1.39 Å, 1 Ge at 1.80 Å (B–O–Ge 138°) and 2 Cs at 3.45 and 3.87 Å. The shortest Cs–B distance is 3.52 Å.", "Formation energy: −2.116 eV per atom, from bcc Cs (space group Im-3m), Ge (space group Fd-3m), α-rhombohedral B (space group R-3m) and O₂ molecules.", "Magnetism: no moments survive from a start with parallel spins.", "Band gap (revPBE): 4.51 eV, direct, at Γ."]}, "run_times": {"this_calculation": ["The learned potential PET-MAD, first guess at the structure, which DFT may not use (48 atoms): 22 s on 4 vCPUs (AMD EPYC).", "revPBE single point (48 atoms, 16 k-points, spin-polarised): 1.8 min on 4 vCPUs (Intel Xeon).", "revPBE single point (48 atoms, 54 k-points): 24 s on 16 vCPUs (AMD EPYC).", "revPBE relaxation, 2 runs (48 atoms, 16 k-points): 15 s (2 steps) and 18 s (9 steps) on 16 vCPUs.", "revPBE single point with band energies (48 atoms, 16 k-points, bands at 47 k-points): 55 s on 16 vCPUs (AMD EPYC).", "revPBE single point with band energies (48 atoms, 16 k-points, bands at 4 k-points): 96 s on 4 vCPUs (Intel Xeon).", "Together these used 45 vCPU-minutes."]}}